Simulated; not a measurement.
{"formula": "NbRuRhGa", "space_group": "F-43m", "property": "magnetic ground state among collinear orders", "method": {"name": "r²SCAN", "program": "dft", "known_error": "On metals with no moment on V to Ni or in an f shell in our tests, it told rightly whether a magnet has a net moment or is an antiferromagnet in 4 of 7, gave moments to 7 of 18 that have no magnetic order, and made weak magnets' moments several times too large. Its competing phases and elements may have used any of our builds. Put on one zero, their energies agreed within 0.13 meV per atom in nine of ten, but about one magnetic run in fifty ended in another state."}, "notes": ["The moments are spins alone, and a site's is that within a sphere whose radius is about 0.4 of its atom's shortest bond.", "The polarisation is averaged over about 0.1 eV."], "caution": "Some of these results are doubtful; see the notes after them.", "structure": {"cell": {"a": 6.186}, "sites": [["Nb", "4a", 0, 0, 0], ["Ru", "4c", 0.25, 0.25, 0.25], ["Rh", "4d", 0.75, 0.75, 0.75], ["Ga", "4b", 0.5, 0.5, 0.5]], "relaxed_in": "r²SCAN", "starting_structure": "a calculated one from the Alexandria database"}, "values": {"magnetic_order": "ferromagnetic", "kind_of_order_is_decided_in_this_method": false, "net_moment_μB_per_formula_unit": 0.89, "magnetisation_T": 0.18, "site_moments_μB": {"Nb": 0.11, "Ru": 0.35, "Rh": 0.42}, "spin_polarisation_at_fermi_level_percent": 57, "list_of_orders": [{"order": "parallel spins", "energy_meV_per_magnetic_atom": 0}, {"order": "spins opposed in 1/3 of the Rh–Ru pairs at 3.09 Å (0.2 μB on Ru and 0.2 μB on Rh)", "energy_meV_per_magnetic_atom": 10.7}, {"order": "no moments", "energy_meV_per_magnetic_atom": 13.3}]}, "ground_state": {"method": "r²SCAN", "program": "dft", "energy_above_hull_meV_per_atom": 102}, "notes_on_the_results": {"notes": ["By their coarse meshes of k-points, the list's energies can be several meV off.", "The magnetic order is undecided, since the lowest states are too close to rank with confidence. One of them has opposed spins and no net moment, and the values are for another. DFT often gives a metal weak moments that the real one lacks, so this one's may not be real.", "This is the lowest state found from ten collinear starts. The list's distances and energies, per Ru or Rh atom, are from rougher runs with fewer k-points, on the structure relaxed from parallel spins. With the two compared states relaxed and with the full k-points, the best other state lies 0.2 meV per Ru or Rh atom higher.", "The best other state, which lay at +10.7 meV per Ru or Rh atom in the rougher runs, has relaxed into a structure that differs from the ground state's by a strain of up to 3.1%. A start with parallel spins that is relaxed from there reaches no clearly lower form.", "The ground state leaves out spin–orbit coupling, which is strong on Rh, and can change or remove the moments, and with them the order and any gap."]}}